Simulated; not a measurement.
{"formula": "Sr2RhTaO6", "space_group": "I4/m", "property": "point defect", "of": {"defect": "F on O's site", "site": ["O", "8h", 0.2157, 0.2913, 0]}, "method": {"name": "r²SCAN supercell at one k-point, searched from several starting structures in PBEsol, corrected for its size, and set against HSE06's band edges", "program": "VASP 6.6.1, with our DFT code for the band edges and the permittivity, and pydefect 0.10.1 for the correction"}, "notes": ["Charges from +1 to −1 were calculated, in a supercell of 60 atoms whose images lie 9.7 Å apart. There, at one mean-value k-point, away from Γ, VASP relaxed eleven defect structures with PBEsol, and then, with r²SCAN, the best at each charge that the defect held. A relaxation stops, often at its first step in the second functional, once it is predicted to gain under 4 meV more in the first or 8 meV in the second, and that gain is counted. One that runs out of steps may have up to 50 meV left. The size correction (after Kumagai and Oba) uses a static permittivity of 18 to 21 by axis. Of two sites it is on the one that is lowest at a charge of +1, by 0.06 eV in PBEsol. Its other charges were started only there, and on another site its levels may differ.", "Only the nearest neighbours are listed, so longer bonds may be left out. In such a compound of Rh and Ta, HSE06's gap may be too wide as well as too narrow, and the levels' depths err with it. The edges' error also passes into the formation energies of charged states, and of those with a shallow or localised carrier.", "The remaining notes are on the crystal's structure and ground state.", "In our tests on compounds of Rh, Ir, Pd, Pt or Au with oxygen or a halogen, the gap in r²SCAN was typically 30 to 50% narrower than HSE06's, which may itself be too wide."], "caution": "Some of these results are doubtful; see the notes after them.", "values": {"host_band_gap_eV": 3.02, "stable_charges": [1, 0], "further_charges_may_be_stable": true, "transition_levels": [{"charges": "+1/0", "above_valence_band_eV": 2.25, "below_conduction_band_eV": 0.77, "kind": "electron localised at the defect"}], "formation_energy_with_fermi_level_at_valence_band_top_eV": {"+1": -0.03, "0": 2.22}, "formation_energy_with_fermi_level_in_mid_gap_eV": 1.48, "growth_for_these_energies": {"favours_the_defect": "most", "chemical_potentials_from_elements_at_0_K_eV": {"F": -3.65, "O": -1.49}, "in_equilibrium_with": ["elemental Rh", "solid SrF₂ from the Materials Project", "solid Rh₂O₃ from the Materials Project", "solid Sr₂Ta₂O₇ from the Materials Project"]}, "unpaired_electrons": {"+1": 0, "0": 1}, "capture_of_a_carrier": {"charge_before": 0, "captures": "hole", "zero_phonon_line_eV": 2.25, "relaxation_energy_eV": 0.79, "mean_phonon_energy_meV": 71, "huang_rhys_factor": 11.2, "classical_barrier_to_nonradiative_capture_eV": 0.68, "emission_peak_if_radiative_eV": 1.46, "emission_width_at_300_K_eV": 0.59}}, "structure": {"cell": {"a": 5.593, "c": 8.001}, "sites": [["Sr", "4d", 0, 0.5, 0.25], ["Rh", "2a", 0, 0, 0], ["Ta", "2b", 0, 0, 0.5], ["O", "4e", 0, 0, 0.2534], ["O", "8h", 0.2157, 0.2913, 0]], "relaxed_in": "r²SCAN", "starting_structure": "a calculated one, made by putting other elements into a structure from the Materials Project or the Crystallography Open Database and relaxing it with the learned potential PET-OMat"}, "ground_state": {"method": "r²SCAN", "program": "our DFT code", "energy_above_hull_meV_per_atom": 0, "magnetic_order": "none"}, "notes_on_the_results": {"notes": ["Aligned by the mean electrostatic potential, HSE06's valence-band top lies 0.98 eV below r²SCAN's, and its conduction-band bottom 0.54 eV above r²SCAN's, whose gap is 1.50 eV with the supercell's settings. These values leave out spin–orbit coupling, which narrows the ground state's gap by 0.04 eV. Unless it is said below, a deep level stays put while those edges move, so its depth changes by that edge's shift.", "At the level (+1/0) the electron is localised on a single Rh (one with 1 F and 5 O neighbours). Its energy is taken from the orbital that it fills, in the distorted cell with that orbital empty, since r²SCAN would spread it out, and moves with the conduction-band bottom from r²SCAN to HSE06. It isn't known whether the defect can turn negative, since no starting structure put a second electron into the first one's distortion.", "At a charge of +1, it has 1 Rh at 2.09 Å, 1 Ta at 2.18 Å and 2 Sr at 2.63 Å, where O had 1 Ta at 1.97 Å, 1 Rh at 2.03 Å and 2 Sr at 2.61 Å. At a charge of 0 the defect has the localised electron. 65% of its orbital is on one Rh, with 10% on one O nearby. The Rh's 5 bonds to O, of 1.96 to 2.02 Å, lengthen by between 0.02 and 0.17 Å, and its bond to F, of 2.09 Å, lengthens by 0.15 Å.", "At a charge of 0 the defect can capture a hole from the valence-band top, which frees 2.25 eV. The atoms then move, by 1.8 amu^½ Å in mass-weighted distance, and give 0.79 eV to phonons, so the emission peaks at 1.46 eV. Of that relaxation, 0.23 eV is the correction for the cell's size, mostly for the ions' polarisation beyond it. The motion and its forces are only those within the cell. By the forces that set off that motion, the phonons' mean energy is 71 meV, and so the Huang–Rhys factor is 11. That makes the band 0.56 eV wide at half its height in the cold, and 0.59 eV at 300 K. The two states' parabolas cross 0.68 eV up, which is the classical barrier to capture without light. Any error in HSE06's gap passes into these energies. Stiff modes rule the phonons' mean energy, so the Huang–Rhys factor is a lower bound. The hole is taken from its band's edge, though by this method it first traps itself in this crystal, by 0.22 eV, which would lower the zero-phonon line by as much. In our tests in GaN, this method's emission peaks were 0.15 to 0.9 eV too low.", "At a charge of −1 the extra electrons spread widely from each of the search's usual starting structures that settled in PBEsol, whose conduction band lies too low. So four distorted starting structures were relaxed again at a k-point where that band lies 0.30 eV higher. None gave a settled structure with those electrons localised in the gap. A DX centre isn't ruled out.", "By this method an electron also traps itself in the perfect crystal, by 0.18 eV, so no more than the rest of its depth binds it to the defect.", "F₂ and O₂ are taken as no richer than at 1000 K and 1 bar, and all else is at 0 K. With the Fermi level less than 0.03 eV above the valence-band top its energy is below zero, so it would form until it had pushed the Fermi level back.", "Another form of this crystal is 1 meV per atom lower, so this one may be unstable to a distortion that this supercell can't hold."], "on_the_method": {"known_error": "Twenty donors' levels were 0.15 eV from measured ones on average, but the seven deeper than 0.1 eV were 0.4 off and the worst 1.4; formation energies were 0.5 eV off for Schottky and Frenkel pairs, nearly all in halides, and a like calculation of neutral oxygen vacancies was 0.8 eV off."}}, "run_times": {"this_property": ["Our DFT code, HSE06 single point with band energies (10 atoms, 4×4×4 k-mesh, bands at 3 k-points): 24 s on 16 vCPUs (AMD EPYC).", "Our DFT code, r²SCAN single point with band energies (10 atoms, 6×6×6 k-mesh, bands at 4 k-points): 12 s on 4 vCPUs (AMD EPYC).", "Our DFT code, r²SCAN DFPT Γ-point phonons, permittivity and Born charges with their ground state (10 atoms, 5×5×5 k-mesh, further k-points of its own for the field's response): 26 s on 16 vCPUs (AMD EPYC).", "pydefect, finite-size charge corrections, 14 runs: 2 to 3 s each on 4 vCPUs (AMD EPYC), summing to 31 s.", "Its runs, timed or not, include those on the perfect crystal, and any on an element, but not those behind its hull of competing phases."]}}